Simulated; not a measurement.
{"formula": "MnCo5Al4", "space_group": "P4/mmm", "property": "surface energy and work function", "of": {"face": "(1 1 0)", "termination": "MnCo5Al4, with MnCo5Al4 at 2.01 Å beneath it as cut"}, "method": {"name": "r²SCAN on a slab", "program": "dft", "known_error": "In our r²SCAN tests on four faces of Fe and Ni, work functions were 0.25 to 1.0 eV too low, and Fe's mean surface energy matched measurement; other magnets' are untested."}, "notes": ["The slab was started in the crystal's magnetic order, and no other was tried at the face.", "The surface stress is rough: in our test on one face of a metal, it went from 0.8 to 1.9 N/m with the mesh and the thickness.", "The moments are sizes, for each element's outermost atoms, however deep those lie. Each is within a sphere whose radius is about 0.4 of its atom's shortest bond, so a change in that bond at the face changes the value by that alone.", "The slab is bare and stoichiometric. A learned potential (PET-OMat) chose its cut and starting positions, from which r²SCAN relaxed it. A reconstruction may have been missed, and no other thickness was tried.", "The remaining notes are on the crystal's structure and ground state.", "r²SCAN puts the magnetic metals Cr, Fe and Co too low in energy beside many of their compounds, so one that has been made can seem unstable, most of all where that element is among its competing phases.", "r²SCAN can give a metal moments that are too large, or that the real one lacks, and can choose the wrong order."], "caution": "The crystal's structure or ground state is in some doubt; see the notes after the results.", "structure": {"cell": {"a": 2.844, "c": 14.126}, "sites": [["Mn", "1a", 0, 0, 0], ["Co", "1d", 0.5, 0.5, 0.5], ["Co", "2h", 0.5, 0.5, 0.1012], ["Co", "2h", 0.5, 0.5, 0.3014], ["Al", "2g", 0, 0, 0.1986], ["Al", "2g", 0, 0, 0.4001]], "relaxed_in": "r²SCAN", "starting_structure": "a calculated one from the Alexandria database", "slab": {"atoms": 60, "thickness_A": 12.1, "surface_cell": {"a": 4.02, "b": 14.13, "gamma": 90.0}}}, "values": {"surface_energy_J_per_m2": 2.3, "work_function_eV": 4.92, "tensile_surface_stress_averaged_over_directions_N_per_m": 1.4, "outer_atoms_move_out_from_slab_middle_A": {"Co": 0.02, "Mn": 0.0, "Al": 0.03}, "moment_within_spheres_of_topmost_atoms_μB": {"Co": 1.36, "Mn": 3.57}, "their_moment_within_spheres_in_the_crystal_μB": {"Co": {"least": 0.27, "greatest": 1.11}, "Mn": 3.17}}, "ground_state": {"method": "r²SCAN", "program": "dft", "energy_above_hull_meV_per_atom": 16, "magnetic_order": "ferrimagnetic", "kind_of_order_is_decided_in_this_method": false}, "notes_on_the_results": {"notes": ["The cut breaks 28.2 Co–Al (2.44 to 2.48 Å), 17.6 Co–Co (2.84 Å), 14.1 Al–Al (2.84 Å), 7.0 Mn–Co (2.47 Å) and 3.5 Mn–Mn (2.84 Å) bonds per nm², for the two new faces together.", "The remaining notes are on the crystal's structure and ground state.", "The magnetic order is undecided, since the lowest states are too close to rank with confidence."]}, "run_times": {"this_property": ["The learned potential PET-OMat, first guess at the structure, which DFT may not use (10 atoms): 9 s on 4 vCPUs (AMD EPYC).", "The learned potential PET-OMat, screening and relaxations of candidate slabs, 3 runs (at most 96 atoms): from 30 s (1 face) to 2.1 min (15 faces) on 16 vCPUs (AMD EPYC), summing to 3.4 min.", "r²SCAN relaxation in a fixed cell, 4 runs (spin-polarised, cell with vacuum): from 20 s (10 atoms, 169 k-points, 7 steps) to 3.1 min (60 atoms, 27 k-points, 5 steps) on 16 vCPUs, summing to 6.0 min.", "r²SCAN single point, 4 runs (spin-polarised): from 20 s (10 atoms, 1,805 k-points) to 2.2 min (40 atoms, 76 k-points, cell with vacuum) on 16 vCPUs (AMD EPYC), summing to 5.4 min.", "r²SCAN single point, 3 runs (10 atoms, spin-polarised): from 53 s (361 k-points, cell with vacuum) to 3.3 min (1,848 k-points) on 4 vCPUs, summing to 5.2 min.", "Together these used 4.3 vCPU-hours.", "These runs were for 4 cuts of its faces together."]}}